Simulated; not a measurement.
{"material": "amorphous Ge₂₅Se₇₀S₅", "nominal_atomic_percent": {"Ge": 25.0, "S": 5.0, "Se": 70.0}, "how_its_cells_were_made": "A learned potential (a NEP) cooled 6 melts of about 100 atoms (starting temperature 1200 K) at 0.7 K/ps, under 0.3 GPa, and another, PET-MAD, annealed them. VASP, in r²SCAN+rVV10 without spin, then relaxed each glass's atoms and volume at 0 K. The melts were cooled under a load, which was chosen to bring six trial glasses near their measured densities. So fast a quench leaves more disorder than a real glass has, and the composition may really crystallise or unmix.", "cell": "Number 4 of 6. One cell's values scatter about the glass's.", "atoms_in_the_cell": {"Ge": 25, "S": 5, "Se": 70}, "structure": {"method": "A learned potential's quench, last relaxed in r²SCAN+rVV10 by our DFT code.", "cubic_cell_side_angstrom": 14.748, "positions_angstrom": {"Ge": [[11.35, 5.58, 14.12], [14.19, 8.38, 10.86], [8.05, 7.29, 8.92], [7.8, 7.4, 5.39], [5.48, 14.04, 13.73], [14.22, 12.02, 2.64], [14.74, 2.51, 8.31], [9.59, 13.62, 8.68], [14.05, 4.05, 13.85], [2.45, 10.12, 9.89], [3.13, 0.9, 7.97], [12.19, 11.69, 10.09], [1.6, 4.1, 1.72], [8.44, 0.4, 0.62], [5.3, 8.33, 10.77], [12.3, 3.3, 5.73], [0.04, 11.44, 12.41], [6.51, 9.31, 2.82], [5.39, 12.03, 1.25], [14.47, 4.6, 10.4], [6.63, 0.57, 7.88], [10.28, 5.03, 7.19], [10.89, 13.09, 2.24], [10.25, 1.87, 2.97], [1.13, 7.02, 3.57]], "S": [[0.6, 4.82, 3.58], [10.27, 1.67, 0.74], [6.15, 11.9, 13.9], [8.45, 8.44, 3.54], [13.11, 2.91, 9.78]], "Se": [[8.03, 6.13, 0.93], [12.54, 9.42, 9.5], [0.02, 8.58, 6.71], [3.02, 7.21, 2.14], [2.1, 5.98, 0.32], [5.95, 8.58, 0.67], [1.6, 7.9, 10.01], [10.13, 6.97, 12.72], [10.37, 2.66, 6.96], [7.02, 4.34, 14.16], [4.77, 14.17, 8.79], [4.2, 0.54, 4.6], [11.68, 14.68, 8.27], [6.9, 11.65, 3.03], [1.11, 4.61, 8.47], [12.99, 13.43, 1.18], [4.67, 6.57, 12.26], [6.72, 5.34, 12.16], [1.47, 12.22, 14.13], [9.82, 11.83, 10.19], [8.27, 7.92, 14.2], [7.32, 0.74, 13.28], [3.52, 10.65, 1.71], [7.56, 14.45, 5.9], [8.26, 0.59, 9.59], [8.48, 12.55, 6.89], [4.76, 8.84, 4.4], [6.16, 5.89, 8.67], [3.73, 14.4, 12.11], [13.91, 8.29, 3.0], [2.29, 0.13, 5.9], [4.27, 2.85, 4.2], [3.99, 3.13, 8.12], [11.02, 11.01, 3.4], [9.8, 5.76, 9.39], [4.63, 14.28, 1.19], [9.25, 12.92, 0.55], [4.28, 10.38, 11.37], [1.22, 0.76, 9.35], [10.43, 14.54, 4.06], [12.92, 12.72, 8.08], [8.15, 2.81, 3.46], [1.06, 4.05, 12.26], [12.93, 11.68, 4.59], [0.95, 11.87, 10.27], [0.93, 10.76, 6.68], [11.9, 3.5, 13.04], [1.86, 14.46, 13.5], [0.06, 9.92, 1.59], [3.77, 3.14, 1.94], [6.93, 1.05, 2.39], [12.75, 12.62, 12.19], [4.7, 7.71, 8.53], [14.19, 1.93, 6.08], [12.5, 5.55, 6.49], [1.74, 7.29, 5.86], [12.14, 3.25, 3.35], [2.91, 11.83, 3.64], [6.14, 2.78, 7.16], [12.96, 6.36, 10.73], [1.35, 13.44, 2.93], [13.55, 6.16, 0.06], [5.54, 6.75, 5.11], [7.64, 8.74, 10.75], [3.06, 10.54, 7.61], [10.21, 5.42, 1.48], [8.68, 5.23, 5.47], [8.45, 8.81, 7.15], [0.15, 2.51, 0.7], [14.36, 9.2, 13.06]]}}, "density": {"method": "The volume that VASP's r²SCAN+rVV10 gave after the learned potential's quench.", "known_error": "It was about 4% under the measured density in 32 chalcogenide glasses and films.", "g_per_cm3": 3.88}, "thermal_conductivity": {"method": "Calculated by the harmonic theory of Allen and Feldman, in r²SCAN+rVV10 without spin, by our plane-wave PAW DFT code. That relaxed the cell's atoms again at its volume, to 0.003 eV/Å, and found its force constants by perturbation theory, at 300 eV and Γ. They were interpolated to 4×4×4 wavevectors, with the long-ranged forces of the Born charges. A mode's diffusivity sums its couplings to the others by the heat flux, and we gave that sum's delta function a Gaussian's standard deviation of 0.42 meV, which is four spacings of the lower half of the modes. The modes have Bose–Einstein statistics, and the structure is frozen at every temperature. Anharmonicity, the long free paths of sound waves, any electrons' heat and a film's interfaces are left out.", "known_error": "It usually reads low, and it failed its check on changes. For about 35 chalcogenide glasses and films at room temperature, it gave a median of about 0.75 of the measured value, and 0.6 to 1.15 for eight in ten. Most bulk selenides read about 0.7, as did Ge₂Sb₂Te₅, the best-measured film, while one laboratory's films and two Te-rich glasses mostly read high. It followed the changes among bulk Ge–Ga–Se glasses, but among like tellurides it did worse than assuming none. Other temperatures are unchecked, and many such glasses soften or crystallise below 600 K.", "at_300_k_w_per_m_k": 0.137, "along_x_y_and_z_at_300_k_w_per_m_k": [0.177, 0.111, 0.123], "by_temperature_w_per_m_k": {"100 K": 0.121, "150 K": 0.13, "200 K": 0.134, "250 K": 0.136, "300 K": 0.137, "400 K": 0.138, "500 K": 0.139, "600 K": 0.139}}, "dielectric_response": {"method": "Perturbation theory in r²SCAN+rVV10 by our DFT code, on one shifted k-point, with the ions' part from the harmonic modes at Γ. One soft mode can dominate that part in a cell.", "known_error": "These weren't checked against measurements, and defect levels in a quenched cell's gap can inflate them. In 99 chalcogenide cells the electronic constant was a median 6% above that of a method in VASP, and the static one 9%.", "electronic_dielectric_constant": 5.7, "static_dielectric_constant": 7.73, "mean_born_charges_e": {"Ge": 2.34, "S": -1.42, "Se": -0.73}}, "run_times": ["r²SCAN+rVV10 relaxation, perturbation theory with a field and Allen–Feldman sums in our DFT code (100 atoms): 1,177 s on 16 vCPUs (AMD EPYC)."]}